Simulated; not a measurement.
{"formula": "ZnSiN2", "space_group": "Pna2_1", "property": "point defect", "of": {"defect": "Si vacancy"}, "method": {"name": "r²SCAN supercell at one k-point, searched from several starting structures in PBEsol, corrected for its size, and set against HSE06's band edges, with the energies of the states that are stable or nearly so from a larger supercell of 160 atoms", "program": "VASP 6.6.1, with our DFT code for the band edges and the permittivity, our DFT code for the search for higher spins, and pydefect 0.10.1 for the correction", "known_error": "This sort of defect wasn't checked systematically, but donors' levels deeper than 0.1 eV were 0.4 eV from measured ones on average, and anion vacancies' 0.6 eV, and localised holes were up to 0.8 eV too deep; formation energies were 0.5 eV off for Schottky and Frenkel pairs, nearly all in halides, and a like calculation of neutral oxygen vacancies was 0.8 eV off; those tests had no larger supercell."}, "notes": ["Charges from +4 to −4 were calculated, in a supercell of 64 atoms whose images lie 9.6 Å apart. There, at one mean-value k-point, away from Γ, VASP relaxed 75 defect structures with PBEsol, and then, with r²SCAN, the best at each charge that the defect held. A relaxation stops, often at its first step in the second functional, once it is predicted to gain under 4 meV more in the first or 8 meV in the second, and that gain is counted. One that runs out of steps may have up to 50 meV left. The size correction (after Kumagai and Oba) uses a static permittivity of 9.0 to 9.8 by axis.", "At a charge of −2 or above, the vacancy's holes can bond the anions around it in many ways. So further starting structures brought those anions together, or moved one towards the empty site. The most promising new structures, if any, were also relaxed in r²SCAN, and count where it finds them clearly lower. A still lower one isn't ruled out.", "The remaining notes are on the crystal's structure and ground state.", "The gap in r²SCAN is typically 20 to 30% too narrow, by our tests."], "structure": {"cell": {"a": 5.235, "b": 6.254, "c": 5.022}, "sites": [["Zn", "4a", 0.0836, 0.1245, 0], ["Si", "4a", 0.0727, 0.6251, 0.001], ["N", "4a", 0.0555, 0.5988, 0.3469], ["N", "4a", 0.1077, 0.1519, 0.4055]], "relaxed_in": "r²SCAN", "starting_structure": "a calculated one from the Materials Project"}, "values": {"host_band_gap_eV": 4.85, "stable_charges": null, "transition_levels": [{"charges": "+4/+3", "above_valence_band_eV": 0.71, "below_conduction_band_eV": 4.14}, {"charges": "+3/+2", "above_valence_band_eV": 1.11, "below_conduction_band_eV": 3.74}, {"charges": "+2/+1", "above_valence_band_eV": 1.73, "below_conduction_band_eV": 3.12}, {"charges": "+1/-2", "above_valence_band_eV": null, "below_conduction_band_eV": null}, {"charges": "-2/-3", "above_valence_band_eV": null, "below_conduction_band_eV": null}, {"charges": "-3/-4", "above_valence_band_eV": 3.67, "below_conduction_band_eV": 1.18, "kind": "hole localised at the defect"}], "formation_energy_with_fermi_level_at_valence_band_top_eV": {"+4": 3.34, "+3": 4.05, "+2": 5.16, "+1": 6.89, "0": 8.88, "-2": null, "-3": 15.0, "-4": 18.67}, "formation_energy_with_fermi_level_in_mid_gap_eV": 7.72, "growth_for_these_energies": {"favours_the_defect": "most", "chemical_potentials_from_elements_at_0_K_eV": {"Si": -1.81}, "in_equilibrium_with": ["N₂ gas at 1000 K and 1 bar", "elemental Zn"]}, "opposite_growth": {"chemical_potentials_from_elements_at_0_K_eV": {"Si": -1.25}, "in_equilibrium_with": ["elemental Zn", "solid Si₃N₄ from the Materials Project"], "adds_to_formation_energy_eV": 0.56}, "unpaired_electrons": {"+4": 0, "+3": 1, "+2": 0, "+1": 1, "-2": 2, "-3": 1, "-4": 0}, "capture_of_a_carrier": {"charge_before": 1, "captures": "electron", "zero_phonon_line_eV": 2.87, "relaxation_energy_eV": 1.14, "mean_phonon_energy_meV": null, "huang_rhys_factor": null, "classical_barrier_to_nonradiative_capture_eV": null, "emission_peak_if_radiative_eV": 1.73, "emission_width_at_300_K_eV": 0.69}}, "ground_state": {"method": "r²SCAN", "program": "our DFT code", "energy_above_hull_meV_per_atom": 0, "magnetic_order": "none"}, "notes_on_the_results": {"notes": ["Aligned by the mean electrostatic potential, HSE06's valence-band top lies 0.70 eV below r²SCAN's, and its conduction-band bottom 0.24 eV above r²SCAN's, whose gap is 3.91 eV with the supercell's settings. Unless it is said below, a deep level stays put while those edges move, so its depth changes by that edge's shift.", "With r²SCAN, VASP also relaxed the states that are stable or nearly so in a larger supercell, of 160 atoms whose images lie 12.5 Å apart, and corrected them likewise. That changed their energies by −0.12 eV at +4, −0.04 eV at +3, +0.04 eV at +2, −0.04 eV at +1, −0.11 eV at 0, +0.02 eV at −1, +0.06 eV at −2, +0.05 eV at −3, −0.04 eV at −3 with the hole trapped and 0.00 eV at −4. The results include those changes, while the structures, the relaxation that follows a capture and any other state's energy are the first cell's. Counting from the valence-band top, the first cell alone gave (+4/+3) at 0.64 eV; (+3/+2) at 1.03 eV; (+2/+1) at 1.81 eV; (+1/−2) at 1.93 eV; (−2/−3) at 2.29 eV; (−3/−4) at 3.67 eV. Not all of that is settled.", "The level (−2/−3) isn't settled, since if the localised hole comes out too deep, it comes out too near the valence band. At the level (−3/−4) the hole is localised on a single N (one with 1 Si and 2 Zn neighbours). Its energy is taken from the orbital that it empties, in the distorted cell with that orbital filled, since r²SCAN would spread it out, and moves with the valence-band top from r²SCAN to HSE06.", "At a charge of −4, one Zn atom nearby moves 2.9 Å, into the empty site, and then has 4 N at 1.90 to 2.02 Å. At a charge of −2, with two unpaired electrons and 54% of the atoms' spin on two N, one Zn atom nearby moves 3.0 Å, into the empty site, and then has 4 N at 1.92 to 1.99 Å. At a charge of +1, with one unpaired electron and 52% of the atoms' spin on one N, one N atom nearby moves 2.2 Å, into the empty site, and then has 3 N at 1.43 Å. At a charge of +2, one N atom nearby moves 1.9 Å, into the empty site, and then has 3 N at 1.50 to 1.54 Å. At a charge of +3, with one unpaired electron and 50% of the atoms' spin on one N, one N atom nearby moves 2.1 Å, into the empty site, and then has 3 N at 1.43 Å. At a charge of −3 the defect has the localised hole. 65% of its orbital is on one N, with 7% on one Zn nearby. The N's bond to Si, of 1.62 Å, lengthens by 0.08 Å, and its 2 bonds to Zn, of 1.87 to 1.90 Å, lengthen by between 0.02 and 0.05 Å.", "At a charge of 0 it or the atoms near it can rearrange, but the best such structure that was found seems to miss being stable by 0.03 eV (which isn't settled) where it comes nearest: one N atom nearby moves 1.9 Å, into the empty site, and then has 3 N at 1.48 to 1.54 Å.", "Where a closed shell's last filled and first empty orbitals lay close in energy and were at least partly localised, our DFT code relaxed it in r²SCAN both without spin and as a triplet, in the first supercell. For the charge of −2, where they lay 0.10 eV apart, the triplet was then relaxed in VASP too, and there it lies 0.51 eV lower than the closed shell, and so takes its place. The spins' order may differ in the larger supercell, where they weren't compared. No state with opposed spins and no net moment was sought.", "At a charge of +1 the defect can capture an electron from the conduction-band bottom, which frees 2.87 eV. The atoms then rearrange, by 10.9 amu^½ Å in mass-weighted distance, and give 1.14 eV to phonons, so the emission peaks at 1.73 eV. Of that relaxation, 0.23 eV is the correction for the cell's size, mostly for the ions' polarisation beyond it. The motion and its forces are only those within the cell. An atom moves by 1.5 Å or more, so that distance is too long if a like site lies nearer. By the forces that set off that motion, the phonons' mean energy is 64 meV, and so the Huang–Rhys factor is 18. That makes the band 0.64 eV wide at half its height in the cold, and 0.69 eV at 300 K. The two states' parabolas cross 0.66 eV up, which is the classical barrier to capture without light. Any error in HSE06's gap passes into these energies. This capture is at the level (+1/0), 1.99 eV above the valence-band top and 2.87 eV below the conduction-band bottom. That isn't among the levels above, since the state at a charge of 0 seems to miss being stable by 0.03 eV (which isn't settled) where it comes nearest. In that state, one N atom nearby moves 1.9 Å, into the empty site, and then has 3 N at 1.48 to 1.54 Å. One pair of parabolas doesn't describe so long a move, so the phonons' energy, the Huang–Rhys factor and the barrier can't be trusted. In our tests in GaN, this method's emission peaks were 0.15 to 0.9 eV too low.", "This method gives each carrier all of its band edge's move from r²SCAN to HSE06, or none of it, though a carrier may really take a part. Carriers that several atoms near the defect share, or that spread widely only in the larger supercell, are given none, which may leave the calculated state too low at a charge of +4, +3, −1 and −2. So the energy at a charge of −1 or −2 turns on that, and isn't settled. That leaves the list of stable charges and the levels (+1/−2) and (−2/−3) unsettled.", "With the Fermi level at the conduction-band bottom, Zn on Si's site and a distant vacancy of Zn together seem to cost less, so there this vacancy may turn into such a pair.", "These numbers aren't settled, and are only for information. The charges that came out stable are +4, +3, +2, +1, −2, −3 and −4. With the Fermi level at the valence-band top, the formation energy came out at 11.10 eV at a charge of −1 and 12.77 eV at −2. Counted from the valence-band top, the runs put the level (+1/−2) at 1.96 eV and the level (−2/−3) at 2.23 eV.", "N₂ is taken as no richer than at 1000 K and 1 bar, and all else is at 0 K. With the Fermi level less than 0.18 eV below the conduction-band bottom its energy is below zero, so it would form until it had pushed the Fermi level back.", "The size correction reaches 4.7 eV in the first supercell, so the energy at a charge of +4 and −4 is less sure. Its structure at a charge of +4 isn't described here, and may differ by bonds that are broken or made. Each charge's spin was chosen at a k-point that splits degenerate levels, and in PBEsol unless another came close there or a triplet was run as above, so a higher one may be the true one. At a charge of −4 and −2 it has in effect become Zn on Si's site beside a vacancy of Zn. At a charge of +1, +2 and +3 it has in effect become N on Si's site beside a vacancy of N. No barrier to that change was calculated, so a plain vacancy may persist, with other levels. Only the nearest neighbours are listed, so longer bonds may be left out. HSE06 often makes so wide a gap too narrow, by a few tenths of an eV or, in the widest, by over 2 eV, so levels may lie further from one edge or both than is given, and one just inside the true gap may be missed. The edges' error also passes into the formation energies of charged states, and of those with a shallow or localised carrier."]}, "run_times": {"this_property": ["Our DFT code, r²SCAN single point (16 atoms, 72 k-points): 8 s on 4 vCPUs (Intel Xeon 6975P-C).", "Our DFT code, HSE06 single point with band energies (16 atoms, 36 k-points, bands at 8 k-points): 66 s on 16 vCPUs (AMD EPYC).", "Our DFT code, r²SCAN single point with band energies (16 atoms, 108 k-points, bands at 4 k-points): 10 s on 4 vCPUs (AMD EPYC).", "Our DFT code, r²SCAN DFPT Γ-point phonons, permittivity and Born charges with their ground state (16 atoms, 72 k-points, further k-points of its own for the field's response): 4 s on one H100 GPU.", "pydefect, finite-size charge corrections, 84 runs: 2 to 4 s each on 4 vCPUs, summing to 3.7 min.", "Our DFT code, r²SCAN relaxation of a supercell's atoms, to compare its spins, 2 runs (63 atoms, 1 k-point): 34 s (2 steps) and 82 s (spin-polarised, 3 steps) on 4 vCPUs (Intel Xeon).", "Its runs, timed or not, include those on the perfect crystal, and any on an element, but not those behind its hull of competing phases."]}}